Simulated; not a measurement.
{"formula": "Ba4IrBr4", "space_group": "C2/m", "property": "relaxed structure and formation energy", "method": {"name": "r²SCAN+rVV10", "program": "our DFT code"}, "notes": ["A learned potential took the relaxation's first steps, and DFT finished it. No distortion of lower symmetry was looked for, except any that an order of spins or orbitals brings, so the crystal may be unstable against one.", "The values with spin–orbit coupling rest on a further run, with no atom moved. All the others leave it out. In our tests on six compounds, our DFT code and VASP differed by 0.01 eV per atom on average in the coupling's effect on the formation energy.", "The hull is built from a list of measured and predicted phases of these elements, in the same method. Most of those were relaxed by a learned potential and then loosely by DFT, which in a few left the potential's cell as it was.", "In our tests the cohesive energies of 22 transition metals missed by 0.4 eV per atom on average, and a compound carries its elements' errors in proportion.", "The states at the Fermi level are averaged over about 0.1 eV.", "A label such as Ba1 counts that element's sites, in the structure's order.", "The formation energy is relative to bcc Ba, fcc Ir and solid Br₂."], "caution": "Some of these results are doubtful; see the notes after them.", "values": {"formation_energy_eV_per_atom": -1.763, "energy_above_hull_meV_per_atom": 22, "cohesive_energy_eV_per_atom": 4.25, "band_gap_eV": 0.0, "states_at_fermi_level_per_eV_per_atom": 0.37, "unenhanced_sommerfeld_coefficient_mJ_per_K2_per_mol_of_atoms": 0.87, "density_g_per_cm3": 5.46, "volume_Å3_per_atom": 35.83, "magnetic_order": "none", "formation_energy_with_spin_orbit_eV_per_atom": -1.747, "band_gap_with_spin_orbit_eV": 0.0, "states_at_fermi_level_with_spin_orbit_per_eV_per_atom": 0.4, "dimensions_of_bonding": 3, "is_polar": false, "nearest_neighbours_Å": {"Ba–Ir": 2.85, "Ba–Br": 3.24}, "neighbours": {"Ba1": "1 Ir at 2.85 Å and 5 Br (2 at 3.24, 2 at 3.26 and 1 at 3.56 Å)", "Ba2": "2 Ir at 3.23 Å and 5 Br at 3.38 to 3.56 Å", "Ir": "6 Ba (2 at 2.85 and 4 at 3.23 Å, the nearest two 180° apart) [octahedron, uneven bonds, angles 86 to 94°]", "Br1": "5 Ba (2 at 3.24, 1 at 3.39 and 2 at 3.51 Å)", "Br2": "5 Ba (2 at 3.26, 1 at 3.38 and 2 at 3.56 Å)"}, "lowest_mixture_of_other_formulas": [{"formula": "Ba3IrBr2", "space_group": "Fddd", "share_of_atoms": 0.667, "formation_energy_eV_per_atom": -1.399, "structure_is_from": "Alexandria"}, {"formula": "BaBr2", "space_group": "Pnma", "share_of_atoms": 0.333, "formation_energy_eV_per_atom": -2.556, "structure_is_from": "the Materials Project"}], "energy_above_that_mixture_meV_per_atom": 22}, "structure": {"cell": {"a": 16.222, "b": 4.721, "c": 9.038, "beta": 111.29}, "sites": [["Ba", "4i", 0.1597, 0, 0.2723], ["Ba", "4i", 0.4229, 0, 0.1569], ["Ir", "2a", 0, 0, 0], ["Br", "4i", 0.2347, 0, 0.8293], ["Br", "4i", 0.3872, 0, 0.5227]], "relaxed_in": "r²SCAN+rVV10", "before_relaxation": {"source": "a calculated one from the Alexandria database", "space_group": "C2/m", "cell": {"a": 16.589, "b": 4.647, "c": 11.666, "beta": 121.86}, "sites": [["Ba", "4i", 0.1841, 0, 0.2656], ["Ba", "4i", 0.4235, 0, 0.1066], ["Ir", "2a", 0, 0, 0], ["Br", "4i", 0.209, 0, 0.8157], ["Br", "4i", 0.3771, 0, 0.5931]]}}, "notes_on_the_results": {"notes": ["The crystal's relaxation moved far from the starting structure.", "Through its 5 Br, Ba1 shares a face with 1 Ba, edges with 4 Ba, and corners with 9 Ba (Ba–Br–Ba 81 to 165°). Through its 5 Br, Ba2 shares a face with 1 Ba, edges with 3 Ba, and corners with 11 Ba (Ba–Br–Ba 81 to 165°). That count leaves out Ir.", "No lower state came from starting with parallel or opposed spins. The first, coarse run had moments, which died in the relaxation."], "on_the_method": {"known_error": "On compounds with a large volume per atom in our tests, it missed measured formation enthalpies by 0.06 eV per atom and volumes by 1.7% on average. Its competing phases and elements may have used any of our builds. Put on one zero, their energies agreed within 0.13 meV per atom in nine of ten, but about one magnetic run in fifty ended in another state."}}, "run_times": {"relaxation_and_ground_state": ["The learned potential PET-MAD, first guess at the structure, which DFT may not use (9 atoms): 16 s on 4 vCPUs (AMD EPYC).", "Our DFT code, r²SCAN+rVV10 single point, 5 runs (9 atoms): from 16 s (108 k-points, light settings) to 28 s (30 k-points, spin-polarised) on 4 vCPUs (Intel Xeon), summing to 1.7 min.", "Our DFT code, r²SCAN+rVV10 single point, 6 runs (spin-polarised, light settings): from 8 s (9 atoms, 108 k-points) to 37 s (18 atoms, 64 k-points) on 16 vCPUs (Intel Xeon), summing to 99 s.", "Our DFT code, r²SCAN+rVV10 relaxation, 4 runs (9 atoms): from 17 s (288 k-points, 2 steps) to 75 s (108 k-points, spin-polarised, 11 steps) on 16 vCPUs (Intel Xeon), summing to 3.2 min.", "Our DFT code, r²SCAN+rVV10 single point with band energies (9 atoms, 144 k-points, bands at 225 k-points): 18 s on 16 vCPUs (Intel Xeon).", "Our DFT code, r²SCAN+rVV10 single point with density of states (9 atoms, 72 k-points, 576-point k-mesh for the density of states): 18 s on 16 vCPUs (Intel Xeon).", "Our DFT code, r²SCAN+rVV10+SOC single point with density of states (9 atoms, 72 k-points, 576-point k-mesh for the density of states): 49 s on 16 vCPUs (Intel Xeon).", "Together these used 1.8 vCPU-hours."]}}